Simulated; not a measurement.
{"formula": "MgNiPdIn", "space_group": "F-43m", "property": "optical response and colour of a metal", "method": {"name": "r²SCAN", "program": "dft", "known_error": "In our tests on 21 metals, its reflectance near 633 nm missed the measured one by 4 percentage points in the median, but by 19 to 28 in copper, TiN and AuAl₂, and in an earlier test by 38 in VN."}, "notes": ["The spectrum is that of independent particles, without local fields or spin–orbit coupling. The free electrons' damping isn't calculated, but taken as 0.1 eV. The transitions between bands are smeared by 0.1 eV, and their lifetimes, which would smooth peaks and dips, are left out.", "A reflectance is a flat surface's at normal incidence, and the colour is that of its mirror reflection in daylight. They and ε are means over polarisations. The film is free-standing and has that mean ε, and the sunlight is AM1.5G. The sphere is far smaller than the wavelength, and a value for a range is a mean over photon energy. The dip is the lowest clear local minimum from 390 to 750 nm, and its place is only rough.", "The lowest plasmon is taken as the first energy at which ε₁ rises through zero with an ε₂ under 2, or under 5 if that zero is sharp. The strongest peak of energy loss can lie far higher. Over 8 eV ε₁ often grazes zero, so the plasmon can be many eV wide, and another zero could have counted. Its energy hasn't been tested against measurement."], "values": {"unscreened_plasma_energy_of_free_electrons_eV": 7.09, "lowest_plasmon_eV": 13.29, "interband_onset_eV": null, "reflectance_percent": {"450 nm": 44, "550 nm": 54, "633 nm": 50, "650 nm": 50}, "permittivity_at_633_nm": {"ε1": -2.4, "ε2": 12}, "dip_in_reflectance": {"wavelength_nm": 420, "reflectance_percent": 39}, "interband_ε2": {"0.5 eV": 11, "0.75 eV": 4.1, "1 eV": 5.2, "1.25 eV": 7.7, "1.5 eV": 8.9, "2 eV": 12, "3 eV": 8.9, "5 eV": 6.8}, "plasmonic_quality_−ε1/ε2_at_633_nm": 0.2, "colour_CIELAB": {"L*": 78, "a*": -6, "b*": 8, "C*": 10}, "sunlight_absorbed_by_an_opaque_piece_percent": 34, "daylight_through_a_10_nm_film_percent": 35, "absorption_of_a_small_sphere_in_water_um2_per_um3": {"400 to 700 nm": 25, "700 to 1350 nm": 7.3}, "mean_interband_ε2_from_800_to_2500_nm": 6.6}, "structure": {"cell": {"a": 6.289}, "sites": [["Mg", "4a", 0, 0, 0], ["Ni", "4c", 0.25, 0.25, 0.25], ["Pd", "4d", 0.75, 0.75, 0.75], ["In", "4b", 0.5, 0.5, 0.5]], "relaxed_in": "r²SCAN", "starting_structure": "a calculated one from the Open Quantum Materials Database"}, "ground_state": {"method": "r²SCAN", "program": "dft", "energy_above_hull_meV_per_atom": 53, "magnetic_order": "none"}, "notes_on_the_results": {"notes": ["The mean ε₁ first rises through zero at 2.92 eV, but with an ε₂ of 8.3 that is too damped to count as a plasmon. The lowest zero that is sharp, or has little loss, is the plasmon at 13.29 eV.", "Up to 8 eV, the mean ε₂ of the transitions between bands has local peaks of 12 at 2.1 eV and 11 at 3.2 eV. It is already over 1 at 0.3 eV, the lowest energy that is looked at, so no onset is given. A clear window, in which it stays under 1 just above the plasmon, is looked for only where the plasmon lies under 5 eV.", "Between 0.5 and 5 eV, a small sphere of it in water absorbs with its most prominent peak at 2.76 eV, where its cross-section for each volume is 35 μm² per μm³ and ε is −1.6 + 8.1i. By 5 eV that cross-section has risen further, to 68. The sphere's plasmon needs ε₁ near −3.5 and a small ε₂."]}, "run_times": {"this_property": ["r²SCAN single point with independent-particle optics (4 atoms, 1,024 k-points, 61 bands, k·p interpolation between the k-points): 32 s on 4 vCPUs (AMD EPYC)."]}}